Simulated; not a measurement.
{"formula": "ZnGaVO4", "space_group": "C2/m", "property": "phonon spectrum", "method": {"name": "harmonic phonons by finite displacements in r²SCAN+U", "program": "The DFT code for the forces and phonopy 4.13 for the interpolation, with our own scripts for the force constants and sums", "known_error": "In our tests of r²SCAN on magnetic insulators, mostly with a U, the highest optical frequency at Γ, without any longitudinal shift, was typically 1% from the measured one and at worst 35% (17 crystals), and the entropy, which lacks the spins' part, up to 22% too low (4)."}, "notes": ["The force constants are from frozen waves at 6 distinct wavevectors, on a superlattice that is at least 11 Å across.", "The LO–TO splitting is from Born charges and ε∞ found by perturbation theory with PBEsol+U, on the crystal as relaxed in PBEsol+U, with a U of 2.4 eV on V, so the longitudinal modes and the highest frequency are less sure than the rest.", "The sums over the modes are given whether or not the crystal survives to each temperature, and leave out anharmonicity, thermal expansion and the spins' part.", "An instability between the calculated wavevectors could be missed, as could a weak one to a uniform strain.", "The Debye temperature is that of a Debye spectrum with the same mean frequency, and can lie far from the usual one, which rests on the sound waves.", "The dispersion's lines are in the reciprocal axes of the conventional cell, and run from Γ up to the wave that doubles the primitive cell. A point with * is interpolated, which is least sure for the lowest branches, and can make a real mode imaginary. At ζ = 0 the longitudinal modes have their shift for that direction.", "Wavevectors q are in the reciprocal axes of the conventional cell.", "The remaining notes are on the crystal's structure and ground state.", "In our tests on oxides, the gap in r²SCAN with a U missed measured ones by 0.5 eV on average, and was about as often too wide as too narrow.", "r²SCAN+U can choose the wrong magnetic order, or give one to a crystal that really has none.", "With a U, an order of the d orbitals can distort a crystal far more than it really does."], "caution": "Some of these results are doubtful; see the notes after them.", "values": {"has_imaginary_modes": false, "highest_frequency_cm-1": 695, "optical_frequencies_at_gamma_cm-1": [128, 140, 145, 168, 175, 177, 178, 181, 185, 205, 240, 244, 313, 329, 329, 343, 348, 371, 397, 403, 408, 408, 415, 434, 435, 442, 462, 478, 488, 515, 518, 548, 568, 580, 590, 591, 605, 661, 683], "frequencies_at_zone_boundary_cm-1": {"q = (1/2, 1/2, 0)": [88, 97, 129, 131, 137, 161, 163, 180, 185, 189, 207, 228, 254, 260, 272, 276, 302, 324, 343, 349, 362, 363, 389, 403, 409, 424, 429, 449, 487, 498, 499, 507, 530, 545, 558, 565, 566, 578, 637, 639, 661, 674], "q = (1, 0, 1/2)": [96, 98, 117, 123, 160, 164, 167, 173, 179, 188, 212, 229, 238, 249, 255, 262, 318, 322, 326, 375, 381, 399, 402, 413, 421, 425, 448, 462, 472, 475, 495, 498, 524, 544, 548, 570, 574, 576, 618, 631, 668, 688], "q = (0, 0, 1/2)": [96, 96, 117, 121, 156, 160, 169, 178, 188, 209, 210, 224, 248, 249, 260, 262, 315, 322, 347, 381, 385, 387, 400, 411, 431, 434, 440, 440, 473, 478, 480, 500, 520, 546, 554, 562, 566, 570, 622, 640, 670, 695], "q = (1, 0, 0)": [115, 118, 129, 146, 163, 167, 176, 176, 179, 210, 222, 222, 227, 259, 275, 288, 290, 323, 348, 366, 382, 390, 398, 403, 405, 425, 425, 457, 462, 498, 527, 528, 530, 542, 553, 560, 567, 578, 632, 640, 657, 659], "q = (1/2, 1/2, 1/2)": [115, 115, 128, 130, 150, 163, 170, 171, 192, 206, 222, 224, 238, 254, 268, 275, 290, 316, 335, 339, 358, 368, 406, 413, 425, 435, 462, 462, 464, 473, 532, 535, 544, 550, 551, 560, 562, 565, 632, 637, 649, 649]}, "dispersion_cm-1": {"(ζ, 0, 0)": {"ζ = 0": [0, 0, 0, 128, 140, 145, 168, 175, 177, 180, 181, 185, 205, 244, 247, 313, 329, 329, 348, 359, 371, 402, 403, 408, 415, 429, 435, 441, 442, 462, 488, 515, 518, 548, 555, 571, 580, 590, 605, 650, 668, 683], "ζ = 1/2*": [76, 77, 128, 138, 157, 159, 165, 167, 169, 186, 190, 198, 233, 243, 257, 302, 326, 338, 344, 355, 391, 395, 400, 407, 408, 416, 425, 444, 463, 484, 503, 510, 526, 540, 556, 562, 580, 584, 623, 642, 659, 680], "ζ = 1": [115, 118, 129, 146, 163, 167, 176, 176, 179, 210, 222, 222, 227, 259, 275, 288, 290, 323, 348, 366, 382, 390, 398, 403, 405, 425, 425, 457, 462, 498, 527, 528, 530, 542, 553, 560, 567, 578, 632, 640, 657, 659]}, "(0, ζ, 0)": {"ζ = 0": [0, 0, 0, 128, 140, 145, 168, 177, 178, 178, 181, 190, 205, 240, 245, 313, 329, 329, 343, 348, 371, 397, 408, 408, 412, 434, 434, 442, 462, 478, 488, 515, 517, 519, 568, 580, 590, 591, 605, 649, 661, 683], "ζ = 1/2*": [85, 107, 140, 141, 141, 159, 168, 172, 175, 194, 206, 226, 240, 249, 268, 295, 303, 313, 351, 360, 364, 366, 393, 400, 404, 421, 433, 447, 483, 492, 497, 520, 536, 544, 547, 568, 568, 587, 626, 650, 657, 666], "ζ = 1": [115, 118, 129, 146, 163, 167, 176, 176, 179, 210, 222, 222, 227, 259, 275, 288, 290, 323, 348, 366, 382, 390, 398, 403, 405, 425, 425, 457, 462, 498, 527, 528, 530, 542, 553, 560, 567, 578, 632, 640, 657, 659]}, "(0, 0, ζ)": {"ζ = 0": [0, 0, 0, 128, 140, 145, 169, 175, 177, 180, 181, 185, 205, 242, 244, 322, 329, 329, 348, 353, 371, 403, 405, 408, 415, 417, 435, 442, 447, 462, 488, 515, 518, 527, 548, 578, 580, 590, 605, 661, 678, 683], "ζ = 1/4*": [59, 59, 127, 132, 140, 162, 170, 171, 174, 182, 190, 194, 218, 242, 254, 315, 333, 336, 340, 359, 378, 395, 401, 407, 418, 430, 437, 439, 451, 472, 497, 510, 513, 537, 544, 566, 580, 583, 612, 652, 673, 690], "ζ = 1/2": [96, 96, 117, 121, 156, 160, 169, 178, 188, 209, 210, 224, 248, 249, 260, 262, 315, 322, 347, 381, 385, 387, 400, 411, 431, 434, 440, 440, 473, 478, 480, 500, 520, 546, 554, 562, 566, 570, 622, 640, 670, 695]}}, "density_of_states": {"bin_width_cm-1": 40, "percent_of_modes": [0, 1, 3, 8, 12, 5, 6, 4, 7, 7, 9, 6, 6, 9, 7, 3, 6, 1]}, "mean_frequency_cm-1": 368, "mean_frequency_by_element_cm-1": {"Zn": 187, "Ga": 231, "V": 306, "O": 464}, "debye_temperature_of_the_mean_frequency_K": 707, "widest_gap_cm-1": 0, "zero_point_energy_meV_per_atom": 68.5, "vibrational_free_energy_meV_per_atom": {"50 K": 68, "100 K": 67, "200 K": 60, "298 K": 46, "600 K": -34, "1000 K": -195}, "vibrational_entropy_J_per_K_mol_atoms": {"50 K": 0.7, "100 K": 3.5, "200 K": 10.7, "298 K": 17.4, "600 K": 32.3, "1000 K": 44.5}, "isochoric_heat_capacity_J_per_K_mol_atoms": {"50 K": 1.9, "100 K": 6.6, "200 K": 14.6, "298 K": 18.9, "600 K": 23.1, "1000 K": 24.3}, "isochoric_specific_heat_at_298_K_J_per_g_K": 0.528, "mean_on_site_force_constant_N_per_m": {"Zn": 162, "Ga": 270, "V": 338, "O": 220}, "rms_displacement_along_one_axis_at_298_K_Å": {"Zn": 0.072, "Ga": 0.064, "V": 0.061, "O": 0.07}, "rms_displacement_along_one_axis_at_0_K_Å": {"Zn": 0.04, "Ga": 0.036, "V": 0.037, "O": 0.052}, "rms_displacement_by_axis_at_298_K_Å": {"Zn": {"a": 0.072, "b": 0.071, "c": 0.073}, "Ga": {"a": 0.064, "b": 0.066, "c": 0.059}, "V": {"a": 0.062, "b": 0.06, "c": 0.064}, "O": {"a": 0.071, "b": 0.071, "c": 0.068}}}, "structure": {"cell": {"a": 10.323, "b": 5.893, "c": 5.875, "beta": 124.44}, "sites": [["Zn", "4i", 0.3759, 0, 0.6259], ["Ga", "2a", 0, 0, 0], ["Ga", "2c", 0, 0, 0.5], ["V", "4e", 0.25, 0.25, 0], ["O", "4i", 0.2347, 0, 0.7538], ["O", "4i", 0.2376, 0, 0.2171], ["O", "8j", 0.0087, 0.2259, 0.7594]], "relaxed_in": "r²SCAN+U (U = 1 eV on V)", "starting_structure": "a calculated one from the Alexandria database"}, "ground_state": {"method": "r²SCAN+U", "program": "dft", "energy_above_hull_meV_per_atom": 16, "magnetic_order": "antiferromagnetic"}, "notes_on_the_results": {"notes": ["The optical frequencies at Γ are without the shift of the longitudinal modes, which takes none above the highest.", "The zone's boundary is listed only where a wave doubles the cell. The softest mode there has 50% of its kinetic energy on Ga, 22% on O, 18% on Zn and 10% on V. Ga moves furthest.", "The spectrum has no gap wider than 6 cm⁻¹.", "The forces are those of its calculated antiferromagnetic order at 0 K.", "Its d or f orbitals are ordered, and how its modes split depends on which of their states the search found.", "The remaining notes are on the crystal's structure and ground state.", "The crystal's structure is within 0.1 Å of space group Imma.", "The crystal's relaxation began in space group Imma with 14 atoms in the primitive cell, and didn't keep that symmetry."]}, "run_times": {"this_property": ["r²SCAN+U single point, 121 runs (spin-polarised): from 24 s (28 atoms, 96 k-points) to 2.5 min (56 atoms, 48 k-points) on 16 vCPUs, summing to 3.1 h.", "PBEsol+U single point, 2 runs (28 atoms, 36 k-points, spin-polarised): 16 to 21 s each on 4 vCPUs (AMD EPYC).", "PBEsol+U search for the lowest filling of the orbitals (28 atoms, 8 k-points, spin-polarised, light settings): 54 s on 4 vCPUs (AMD EPYC).", "PBEsol+U relaxation, 2 runs (28 atoms, spin-polarised): 23 s (36 k-points, 7 steps) and 26 s (150 k-points, 2 steps) on 16 vCPUs (AMD EPYC).", "PBEsol+U single point with band energies, 2 runs (28 atoms, 150 k-points, spin-polarised): 18 s (bands at 20 k-points) and 36 s (bands at 97 k-points) on 16 vCPUs (AMD EPYC).", "PBEsol+U DFPT permittivity and Born charges with their ground state (28 atoms, 72 k-points, further k-points of its own for the field's response, spin-polarised): 3.0 min on 16 vCPUs (AMD EPYC).", "phonopy, phonon spectrum and thermal properties from given force constants (14 atoms): 10 s on 4 vCPUs (AMD EPYC).", "phonopy, phonon density of states from given force constants (14 atoms): 6 s on 4 vCPUs (AMD EPYC).", "phonopy, phonon dispersion from given force constants (14 atoms): 2 s on 4 vCPUs (AMD EPYC).", "Together these used 51 vCPU-hours."]}}